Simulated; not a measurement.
{"material": "Sb(0001) on VC(001) (rock salt structure)", "family": "metal films on conducting carbides and nitrides", "design": {"metal": "Sb(0001)", "substrate": "VC(001)"}, "interface": "Sb(0001) on VC(001) (rock salt structure)", "metal_structure": "α-arsenic", "model": "A clean film on a clean face, at 0 K. It is strained to a common cell with at least six of its atoms to a layer, and never to a smaller one or a multiple of that, even where the two lattices match, so it usually meets the face at many different sites. The work of adhesion is the work to part them, or twice the metal's surface energy if that is less. The contact angle follows from it by the Young–Dupré equation.", "method": "r²SCAN+rVV10 with PAW at 450 eV, in the DFT code. The learned potential PET-MAD searched for the face's reconstruction and the film's placing, and DFT relaxed the lowest that it found, with the ceramic's lower half held and the film's outer layers rigid. There is no dipole correction. Each material's crystal and surface energy, and an insulator's band edges, were calculated once beforehand, and aren't among this design's timed runs.", "check_against_measurements": {"summary": "The work of adhesion was compared with published wetting, mostly read at second hand (Samsonov 1980, Xiao 1996, Nicholas 1998, Frage 2002, and others). Nearly all is of liquid drops, whose works were divided by 0.78, the median ratio of the liquids' measured tensions to the calculated surface energies. Only six pairs on these crystals were scored, too few for a verdict. Changes between Ag, Cu, Co and Ni on TiN were 0.89 J/m² off, against 1.68 for predicting none. The one change of substrate was 2.7 J/m² off, against a single doubtful angle for Co on ZrN, so the least change is supported only for a change of metal. On TiN and TiC, Ag, Cu, Co and Sn came out 0.5 to 1.2 J/m² too high. Pairs that reacted in the laboratory or were disputed were left out, though some are allowed here, such as Co on TiC. The angle was not scored, and the height is unchecked. Those six are all on the rock salt structure. Two that were found later, Cu on Mo₂C and Ag on Ti₂SnC, were missed by 0.1 and 0.2 J/m². The second was calculated to wet fully, so its value is just twice silver's surface energy. The other structures are unchecked, as are films of Sb, Bi and compounds.", "properties": {"work of adhesion": {"bar": "missed, with an error in a change of 1.30 J/m² where at most 0.45 was allowed, on 4 independent changes where 8 were needed", "least_change_taken_as_resolved": "1.5 J/m²"}}}, "known_limit": "The work to part is the strained film's, while the metal's surface energy is the unstrained one. The contact angle, the cap on the work of adhesion and any interface energy therefore mix the two, and may be biased where the strain changes the film's area by over 5%, as it does in this cell. The size of that bias wasn't calculated.", "work_of_adhesion_J_per_m2": 0.6, "work_to_part_J_per_m2": 0.67, "work_to_part_before_sides_relax_J_per_m2": 0.76, "work_to_part_by_PET_MAD_J_per_m2": 0.23, "given_back_as_sides_relax_J_per_m2": {"film": 0.05, "ceramic": 0.04}, "contact_angle_degrees": 0, "metal_surface_energy_J_per_m2": 0.3, "ceramic_surface_energy_mean_of_both_faces_J_per_m2": 1.71, "first_layer_above_highest_ceramic_atom_angstrom": 2.66, "first_layer_to_nearest_ceramic_atom": {"Sb–C": {"least_angstrom": 2.6, "mean_angstrom": 2.98, "film_atoms": 6, "film_atoms_near_the_least": 2, "near_means_within_angstrom": 0.35}, "Sb–V": {"least_angstrom": 2.87, "mean_angstrom": 2.98, "film_atoms": 6, "film_atoms_near_the_least": 5, "near_means_within_angstrom": 0.35}}, "in_the_top_angstrom_of_a_cell_of_the_bare_face": "1 C and 1 V", "area_angstrom2": 102.8, "film_principal_strains": [0.0633, -0.0071], "angle_as_laid_between_film_shortest_in_plane_bond_and_face_shortest_repeat_degrees": 0.0, "k_mesh": [3, 2, 1], "crystals": ["Sb is indexed in R-3m, with a = 4.328 Å, c = 11.344 Å, as DFT relaxed it. It started from the Crystallography Open Database's entry 9009655, which PET-MAD relaxed first."], "structure_relaxed_by_PET_MAD": {"cell_angstrom": [[-8.779, 0.0, 0.0], [-2.926, -11.705, 0.0], [0.0, 0.0, 29.059]], "elements": ["C", "C", "C", "C", "C", "C", "C", "C", "C", "C", "C", "C", "V", "V", "V", "V", "V", "V", "V", "V", "V", "V", "V", "V", "C", "C", "C", "C", "C", "C", "C", "C", "C", "C", "C", "C", "V", "V", "V", "V", "V", "V", "V", "V", "V", "V", "V", "V", "C", "C", "C", "C", "C", "C", "C", "C", "C", "C", "C", "C", "V", "V", "V", "V", "V", "V", "V", "V", "V", "V", "V", "V", "C", "C", "C", "C", "C", "C", "C", "C", "C", "C", "C", "C", "V", "V", "V", "V", "V", "V", "V", "V", "V", "V", "V", "V", "Sb", "Sb", "Sb", "Sb", "Sb", "Sb", "Sb", "Sb", "Sb", "Sb", "Sb", "Sb", "Sb", "Sb", "Sb", "Sb", "Sb", "Sb", "Sb", "Sb", "Sb", "Sb", "Sb", "Sb", "Sb", "Sb", "Sb", "Sb", "Sb", "Sb", "Sb", "Sb", "Sb", "Sb", "Sb", "Sb"], "positions_angstrom": [[-7.316, -7.316, 5.5], [-7.316, -4.39, 5.5], [-7.316, -1.464, 5.5], [-4.39, -7.316, 5.5], [-4.39, -4.39, 5.5], [-4.39, -1.464, 5.5], [-7.316, -10.242, 5.5], [-10.242, -7.316, 5.5], [-1.464, -4.39, 5.5], [-1.464, -1.464, 5.5], [-4.39, -10.242, 5.5], [-10.242, -10.242, 5.5], [-8.779, -8.779, 5.676], [-8.779, -5.853, 5.676], [-8.779, -2.926, 5.676], [-5.853, -8.779, 5.676], [-5.853, -5.853, 5.676], [-5.853, -2.926, 5.676], [-5.853, -0.0, 5.676], [-2.927, -8.779, 5.676], [-2.927, -5.853, 5.676], [-2.927, -2.926, 5.676], [-2.927, -0.0, 5.676], [-0.0, -0.0, 5.676], [-8.779, -8.778, 7.616], [-8.779, -5.852, 7.616], [-8.779, -2.926, 7.616], [-5.852, -8.778, 7.616], [-5.852, -5.852, 7.616], [-5.852, -2.926, 7.616], [-5.852, 0.0, 7.616], [-2.926, -8.778, 7.616], [-2.926, -5.852, 7.616], [-2.926, -2.926, 7.616], [-2.926, 0.0, 7.616], [-0.0, 0.0, 7.616], [-7.316, -7.316, 7.616], [-7.316, -4.389, 7.616], [-7.316, -1.463, 7.616], [-4.389, -7.316, 7.616], [-4.389, -4.389, 7.616], [-4.389, -1.463, 7.616], [-7.316, -10.242, 7.616], [-10.242, -7.316, 7.616], [-1.463, -4.389, 7.616], [-1.463, -1.463, 7.616], [-4.389, -10.242, 7.616], [-10.242, -10.242, 7.616], [-7.312, -7.317, 9.664], [-7.319, -4.385, 9.675], [-7.311, -1.468, 9.683], [-4.383, -7.318, 9.677], [-4.385, -4.387, 9.676], [-4.385, -1.466, 9.686], [-7.317, -10.242, 9.668], [-10.248, -7.319, 9.678], [-1.458, -4.384, 9.682], [-1.473, -1.467, 9.686], [-4.378, -10.25, 9.682], [-10.25, -10.249, 9.684], [-8.775, -8.803, 9.654], [-8.802, -5.833, 9.642], [-8.795, -2.91, 9.689], [-5.856, -8.807, 9.652], [-5.825, -5.823, 9.648], [-5.846, -2.935, 9.671], [-5.855, 0.01, 9.663], [-2.926, -8.786, 9.613], [-2.929, -5.812, 9.687], [-2.918, -2.958, 9.688], [-2.929, 0.015, 9.664], [0.001, -0.028, 9.675], [-8.797, -8.764, 11.784], [-8.759, -5.88, 11.786], [-8.77, -2.93, 11.839], [-5.835, -8.765, 11.789], [-5.873, -5.878, 11.79], [-5.849, -2.934, 11.816], [-5.843, 0.018, 11.825], [-2.924, -8.782, 11.949], [-2.915, -5.872, 11.82], [-2.939, -2.932, 11.842], [-2.937, 0.021, 11.812], [-0.007, 0.006, 11.826], [-7.312, -7.309, 11.584], [-7.312, -4.384, 11.596], [-7.315, -1.468, 11.688], [-4.408, -7.312, 11.604], [-4.386, -4.4, 11.679], [-4.398, -1.466, 11.61], [-7.315, -10.221, 11.648], [-10.228, -7.305, 11.608], [-1.455, -4.393, 11.664], [-1.475, -1.469, 11.67], [-4.398, -10.268, 11.616], [-10.232, -10.265, 11.618], [-2.307, -1.185, 14.591], [-4.813, -4.909, 14.53], [-7.377, -9.243, 14.486], [-6.95, -1.251, 14.595], [-9.403, -4.891, 14.557], [-2.982, -8.864, 14.326], [-4.666, -2.411, 15.997], [-7.142, -6.395, 15.743], [-9.681, -10.336, 15.921], [-9.078, -2.48, 16.191], [-2.736, -6.282, 16.01], [-5.162, -10.328, 15.972], [-0.04, 0.07, 18.268], [-2.479, -3.832, 18.268], [-4.917, -7.733, 18.268], [-4.43, 0.07, 18.268], [-6.868, -3.832, 18.268], [-9.307, -7.733, 18.268], [-2.316, -1.23, 19.778], [-4.755, -5.132, 19.778], [-7.193, -9.034, 19.778], [-6.706, -1.23, 19.778], [-9.144, -5.132, 19.778], [-2.804, -9.034, 19.778], [-4.592, -2.531, 22.049], [-7.031, -6.433, 22.049], [-9.469, -10.334, 22.049], [-8.982, -2.531, 22.049], [-2.641, -6.433, 22.049], [-5.08, -10.334, 22.049], [-0.04, 0.07, 23.559], [-2.479, -3.832, 23.559], [-4.917, -7.733, 23.559], [-4.43, 0.07, 23.559], [-6.868, -3.832, 23.559], [-9.307, -7.733, 23.559]]}, "structure_relaxed_by_DFT": {"cell_angstrom": [[-8.779, 0.0, 0.0], [-2.926, -11.705, 0.0], [0.0, 0.0, 29.059]], "elements": ["C", "C", "C", "C", "C", "C", "C", "C", "C", "C", "C", "C", "V", "V", "V", "V", "V", "V", "V", "V", "V", "V", "V", "V", "C", "C", "C", "C", "C", "C", "C", "C", "C", "C", "C", "C", "V", "V", "V", "V", "V", "V", "V", "V", "V", "V", "V", "V", "C", "C", "C", "C", "C", "C", "C", "C", "C", "C", "C", "C", "V", "V", "V", "V", "V", "V", "V", "V", "V", "V", "V", "V", "C", "C", "C", "C", "C", "C", "C", "C", "C", "C", "C", "C", "V", "V", "V", "V", "V", "V", "V", "V", "V", "V", "V", "V", "Sb", "Sb", "Sb", "Sb", "Sb", "Sb", "Sb", "Sb", "Sb", "Sb", "Sb", "Sb", "Sb", "Sb", "Sb", "Sb", "Sb", "Sb", "Sb", "Sb", "Sb", "Sb", "Sb", "Sb", "Sb", "Sb", "Sb", "Sb", "Sb", "Sb", "Sb", "Sb", "Sb", "Sb", "Sb", "Sb"], "positions_angstrom": [[-7.316, -7.316, 5.5], [-7.316, -4.39, 5.5], [-7.316, -1.464, 5.5], [-4.39, -7.316, 5.5], [-4.39, -4.39, 5.5], [-4.39, -1.464, 5.5], [-7.316, -10.242, 5.5], [-10.242, -7.316, 5.5], [-1.464, -4.39, 5.5], [-1.464, -1.464, 5.5], [-4.39, -10.242, 5.5], [-10.242, -10.242, 5.5], [-8.779, -8.779, 5.676], [-8.779, -5.853, 5.676], [-8.779, -2.926, 5.676], [-5.853, -8.779, 5.676], [-5.853, -5.853, 5.676], [-5.853, -2.926, 5.676], [-5.853, -0.0, 5.676], [-2.927, -8.779, 5.676], [-2.927, -5.853, 5.676], [-2.927, -2.926, 5.676], [-2.927, -0.0, 5.676], [-0.0, -0.0, 5.676], [-8.779, -8.778, 7.616], [-8.779, -5.852, 7.616], [-8.779, -2.926, 7.616], [-5.852, -8.778, 7.616], [-5.852, -5.852, 7.616], [-5.852, -2.926, 7.616], [-5.852, 0.0, 7.616], [-2.926, -8.778, 7.616], [-2.926, -5.852, 7.616], [-2.926, -2.926, 7.616], [-2.926, 0.0, 7.616], [0.0, 0.0, 7.616], [-7.316, -7.316, 7.616], [-7.316, -4.389, 7.616], [-7.316, -1.463, 7.616], [-4.389, -7.316, 7.616], [-4.389, -4.389, 7.616], [-4.389, -1.463, 7.616], [-7.316, -10.242, 7.616], [-10.242, -7.316, 7.616], [-1.463, -4.389, 7.616], [-1.463, -1.463, 7.616], [-4.389, -10.242, 7.616], [-10.242, -10.242, 7.616], [-7.316, -7.312, 9.692], [-7.314, -4.382, 9.707], [-7.315, -1.462, 9.688], [-4.388, -7.316, 9.695], [-4.388, -4.385, 9.688], [-4.389, -1.463, 9.715], [-7.316, -10.244, 9.684], [-10.242, -7.315, 9.698], [-1.46, -4.384, 9.7], [-1.466, -1.464, 9.702], [-4.388, -10.247, 9.703], [-10.244, -10.244, 9.706], [-8.761, -8.809, 9.63], [-8.794, -5.828, 9.632], [-8.788, -2.91, 9.65], [-5.869, -8.803, 9.627], [-5.829, -5.833, 9.63], [-5.854, -2.929, 9.646], [-5.859, 0.017, 9.643], [-2.93, -8.789, 9.619], [-2.93, -5.811, 9.634], [-2.913, -2.962, 9.653], [-2.93, 0.021, 9.644], [0.01, -0.025, 9.645], [-8.794, -8.766, 11.764], [-8.762, -5.866, 11.757], [-8.776, -2.922, 11.801], [-5.838, -8.766, 11.774], [-5.866, -5.864, 11.764], [-5.847, -2.927, 11.78], [-5.845, 0.012, 11.795], [-2.924, -8.771, 11.772], [-2.919, -5.861, 11.787], [-2.933, -2.932, 11.794], [-2.935, 0.018, 11.774], [-0.005, 0.006, 11.8], [-7.313, -7.298, 11.599], [-7.31, -4.384, 11.606], [-7.307, -1.454, 11.68], [-4.394, -7.323, 11.6], [-4.39, -4.403, 11.677], [-4.393, -1.462, 11.613], [-7.316, -10.224, 11.671], [-10.24, -7.318, 11.6], [-1.44, -4.4, 11.676], [-1.487, -1.456, 11.671], [-4.383, -10.242, 11.616], [-10.248, -10.236, 11.62], [-2.318, -1.192, 14.522], [-4.799, -4.946, 14.467], [-7.399, -9.264, 14.398], [-6.946, -1.271, 14.529], [-9.435, -4.95, 14.47], [-2.997, -8.972, 14.363], [-4.663, -2.43, 15.914], [-7.155, -6.413, 15.572], [-9.669, -10.395, 15.886], [-9.082, -2.525, 16.091], [-2.753, -6.354, 15.955], [-5.196, -10.358, 15.936], [-0.044, 0.05, 18.106], [-2.483, -3.852, 18.106], [-4.921, -7.753, 18.106], [-4.434, 0.05, 18.106], [-6.872, -3.852, 18.106], [-9.311, -7.753, 18.106], [-2.32, -1.25, 19.617], [-4.759, -5.152, 19.617], [-7.197, -9.054, 19.617], [-6.71, -1.25, 19.617], [-9.148, -5.152, 19.617], [-2.808, -9.054, 19.617], [-4.596, -2.551, 21.888], [-7.035, -6.453, 21.888], [-9.473, -10.354, 21.888], [-8.986, -2.551, 21.888], [-2.646, -6.453, 21.888], [-5.084, -10.354, 21.888], [-0.044, 0.05, 23.398], [-2.483, -3.852, 23.398], [-4.921, -7.753, 23.398], [-4.434, 0.05, 23.398], [-6.872, -3.852, 23.398], [-9.311, -7.753, 23.398]]}, "work_of_adhesion_is_capped": "The calculated work to part is larger than the metal's own work of cohesion, so the work of adhesion is the latter. The work to part is the interface's, and a margin of under about 0.1 J/m² doesn't settle which would break first.", "run_times": ["search of a film's placings with PET-MAD (132 atoms): 81 s on 16 vCPUs (AMD EPYC).", "r²SCAN+rVV10 relaxation of a slab, 5 runs (36 to 132 atoms): 42 to 251 s each on 16 vCPUs (AMD EPYC, Intel Xeon)."]}